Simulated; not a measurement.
{"formula": "C10H6OS2", "space_group": "P2_12_12_1", "property": "effective masses", "method": {"name": "r²SCAN+rVV10 without spin–orbit coupling or phonons, as the bare bands' conductivity masses, averaged over each edge's carriers at 300 K", "program": "The DFT code and BoltzTraP2 26.3.1"}, "notes": ["A carrier's mass is the harmonic mean over directions.", "The distance to the next band is the least at one k-point, among the states within 0.1 eV of the edge.", "A density-of-states mass gives the effective density of states at 300 K, and can lie under the conductivity mass where a band isn't parabolic.", "Values are capped at 50 mₑ. A heavier mass is only rough, and the interpolation's noise can make it far too light.", "Coordinates of k are in the reciprocal axes of the conventional cell.", "The remaining notes are on the crystal's structure and ground state.", "In a crystal of molecules, the gap in r²SCAN+rVV10 was typically 35 to 45% narrower than by G₀W₀ in our tests."], "values": {"electron_mass_mₑ": 7.2, "electron_masses_by_direction_mₑ": {"along a": 3.2, "along c": 14, "along b": 27}, "electron_density_of_states_mass_mₑ": 9.5, "effective_density_of_conduction_states_at_300_K_per_cm3": 7.3e+20, "conduction_bottom_at": "near k = (0.4, 0.03, 0.08)", "distance_to_the_next_conduction_band_eV": 0.0, "hole_mass_mₑ": 39, "hole_masses_by_direction_mₑ": {"along b": 24, "along c": 43, "along a": "over 50"}, "hole_density_of_states_mass_mₑ": 18, "effective_density_of_valence_states_at_300_K_per_cm3": 1.9e+21, "valence_top_at": "near k = (0.4, 0.03, 0.08)", "distance_to_the_next_valence_band_eV": 0.0}, "structure": {"cell": {"a": 5.674, "b": 9.324, "c": 16.61}, "sites": [["C", "4a", -0.0016, 0.082, 0.4238], ["C", "4a", 0.0527, 0.2295, 0.8832], ["C", "4a", 0.0615, 0.4663, 0.0254], ["C", "4a", 0.06, 0.651, 0.679], ["C", "4a", 0.0801, 0.349, 0.2512], ["C", "4a", 0.1046, 0.9422, 0.5338], ["C", "4a", 0.1084, 0.8321, 0.5935], ["C", "4a", 0.2017, 0.4599, 0.2862], ["C", "4a", 0.2071, 0.1463, 0.4449], ["C", "4a", 0.2197, 0.2885, 0.1902], ["H", "4a", 0.095, 0.8157, 0.2313], ["H", "4a", 0.1086, 0.6166, 0.1265], ["H", "4a", 0.1439, 0.5287, 0.3345], ["H", "4a", 0.2197, 0.4026, 0.0316], ["H", "4a", 0.2262, 0.2143, 0.9084], ["H", "4a", 0.2061, 0.7634, 0.9169], ["O", "4a", 0.186, 0.1788, 0.1378], ["S", "4a", 0.0219, 0.5114, 0.7449], ["S", "4a", 0.1688, 0.9345, 0.0272]], "relaxed_in": "r²SCAN+rVV10", "starting_structure": "a measured one from the Crystallography Open Database"}, "ground_state": {"method": "r²SCAN+rVV10", "program": "dft", "energy_above_hull_meV_per_atom": 268, "magnetic_order": "none"}, "notes_on_the_results": {"notes": ["Holes, whose edge lies at a point near k = (0.4, 0.03, 0.08): 24.5 mₑ along b, 42.7 along c and 84 along a, with a harmonic mean of 39.4. Their density-of-states mass, with all bands and valleys, is 18.1 mₑ. At the edge's own wavevector, the next band lies 0.04 eV lower. Among the states within 0.1 eV of the edge, that vertical distance falls to zero."], "on_the_method": {"known_error": "We have no test on crystals of molecules or on bands as narrow as its electrons' and holes', whose masses depend strongly on the functional, and whose real carriers often hop as small polarons."}}, "run_times": {"this_property": ["r²SCAN+rVV10 single point with band energies, 6 runs (76 atoms, 12 k-points): from 21 s (bands at 22 k-points) to 3.1 min (bands at 320 k-points) on 16 vCPUs, summing to 8.3 min.", "BoltzTraP2, band interpolation and Boltzmann transport (76 atoms, 8 bands, 144 irreducible k-points): 3 s on 4 vCPUs (Intel Xeon).", "Together these used 2.2 vCPU-hours."]}}